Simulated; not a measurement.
{"formula": "MoPt9Zn2", "space_group": "P4/mmm", "property": "magnetocrystalline anisotropy and orbital moments", "method": {"name": "r²SCAN with spin–orbit coupling, in the projected form, by second variation, summed by tetrahedra", "program": "dft", "known_error": "On 20 ferromagnetic metals in our tests, given their measured structures and orders, it had the measured easy direction for 16 and the anisotropy constant within a factor of two for 10, but another order can reverse its sign. r²SCAN has no unique form for spins that can tilt. On 60 random magnets with small cells, in the DFT code but with smearing, older PAW data and coarser k-meshes, the spin–orbit part in its multicollinear form, which we trust less, differed from the projected form's by a median of 21%, and had the other sign for 6. In the projected form, second variation came within 10% of self-consistent runs for 56 of the 58 of those that had both."}, "notes": ["With so heavy an element, second variation can be a third off a self-consistent result.", "The anisotropy is for 0 K, and includes the dipolar energy. We haven't tested the orbital moments against measurements.", "An element's sites are numbered as they come in the structure."], "caution": "The crystal's structure or ground state is in some doubt; see the notes after the results.", "values": {"anisotropy_constant_MJ_per_m3": 0.16, "anisotropy_energy_meV_per_magnetic_atom": 0.18, "easy_axis": "c", "direction_is_clear_of_the_k_point_error": true, "orbital_moments_μB": {"spins along c": {"Mo": 0.028, "Pt2": 0.001}, "spins along a": {"Mo": 0.022, "Pt2": 0.003}}}, "structure": {"cell": {"a": 3.913, "c": 11.687}, "sites": [["Mo", "1a", 0, 0, 0], ["Pt", "1c", 0.5, 0.5, 0], ["Pt", "2e", 0, 0.5, 0.5], ["Pt", "2h", 0.5, 0.5, 0.3335], ["Pt", "4i", 0, 0.5, 0.1652], ["Zn", "2g", 0, 0, 0.3395]], "relaxed_in": "r²SCAN", "starting_structure": "a calculated one from the Alexandria database"}, "ground_state": {"method": "r²SCAN", "program": "dft", "energy_above_hull_meV_per_atom": 0, "magnetic_order": "ferromagnetic", "kind_of_order_is_decided_in_this_method": false}, "notes_on_the_results": {"notes": ["Spin–orbit coupling is added to the collinear state by second variation. In r²SCAN the spin moments within atomic spheres are Mo 0.45 μB.", "The easy axis is c. Spins at right angles to it, along a, cost 0.178 meV per magnetic atom more, so K = 0.160 MJ/m³, to within about 0.067 from the k-points and how they are summed.", "In meV per magnetic atom, the energy along a less that along c is made of +0.158 from spin–orbit coupling in second variation with smearing, +0.021 from removing the smearing and −0.001 from the dipolar fields between the atoms (without a sample's shape). Half the change in each element's spin–orbit energy is Mo +0.008, Pt +0.092, Zn +0.000. That splits what two elements cause together equally between them, and would add up to the first part if second order were exact. Here the shares add up to +0.100, which is far from it, so they are at best a rough guide to which element causes the anisotropy.", "Orbital moments are means over a site's atoms, projected on orthogonalised (Löwdin) atomic orbitals, in second variation, and positive where parallel to the atom's spin.", "The dipolar part is summed over the spin density of the run without spin–orbit coupling. It leaves out each atom's field on itself, taking an atom to be all the points that lie nearest to it.", "In its projected form, r²SCAN sees the spin density only along the direction that is being tested, so a tilt of the spins away from that direction has no exchange field.", "By the DFT code's own check, second variation's spin–orbit part may be off even in sign, through terms of higher order in the coupling or too coarse a k-mesh.", "The finest k-mesh has 1,600 points. The directions' energies are summed on it by tetrahedra, which have no smearing but converge more slowly with the k-mesh. The density, the spin and orbital moments and the elements' shares have a Gaussian smearing of 0.1 eV. The PAW data and the cutoff, of 627 eV, are the defaults of the DFT code.", "The remaining notes are on the crystal's structure and ground state.", "The magnetic order is undecided, since the lowest states are too close to rank with confidence. DFT often gives a metal weak moments that the real one lacks, so this one's may not be real."]}, "run_times": {"this_property": ["r²SCAN single point (12 atoms, 200 k-points, spin-polarised): 88 s on 4 vCPUs (Intel Xeon).", "NumPy and SciPy, dipolar sum over the spin density: 17 s on 4 vCPUs (Intel Xeon).", "r²SCAN single point with force-theorem magnetic anisotropy, continued from the converged state (12 atoms, 200 k-points, 1,600-point k-mesh for the non-self-consistent bands, spin-polarised): 11 min on 4 vCPUs (Intel Xeon).", "Together these used 49 vCPU-minutes."]}}